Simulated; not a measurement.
{"formula": "Y2ZnS4", "space_group": "Pnma", "property": "point defect", "of": {"defect": "Li on Zn's site"}, "method": {"name": "r²SCAN supercell at one k-point, searched from several starting structures in PBEsol, corrected for its size, and set against HSE06's band edges", "program": "VASP 6.6.1, with our DFT code for the band edges and the permittivity, and pydefect 0.10.1 for the correction", "known_error": "Twenty-four acceptors' levels were 0.26 eV from measured ones on average, and mostly too deep, and localised holes were up to 0.8 eV too deep; formation energies were 0.5 eV off for Schottky and Frenkel pairs, nearly all in halides, and a like calculation of neutral oxygen vacancies was 0.8 eV off."}, "notes": ["Charges from +1 to −1 were calculated, in a supercell of 56 atoms whose images lie 10.1 Å apart. There, at one mean-value k-point, away from Γ, VASP relaxed ten defect structures with PBEsol, and then, with r²SCAN, the best at each charge that the defect held. A relaxation stops, often at its first step in the second functional, once it is predicted to gain under 4 meV more in the first or 8 meV in the second, and that gain is counted. One that runs out of steps may have up to 50 meV left. The size correction (after Kumagai and Oba) uses a static permittivity of 11.8 to 14.0 by axis.", "The remaining notes are on the crystal's structure and ground state.", "The gap in r²SCAN is typically 20 to 30% too narrow, by our tests."], "caution": "Some of these results are doubtful; see the notes after them.", "values": {"host_band_gap_eV": 3.38, "stable_charges": [0, -1], "further_charges_may_be_stable": true, "transition_levels": [{"charges": "0/-1", "above_valence_band_eV": 0.44, "below_conduction_band_eV": 2.95, "kind": "hole localised at the defect"}], "formation_energy_with_fermi_level_at_valence_band_top_eV": {"+1": 1.34, "0": 1.23, "-1": 1.67}, "formation_energy_with_fermi_level_in_mid_gap_eV": -0.02, "growth_for_these_energies": {"favours_the_defect": "most", "chemical_potentials_from_elements_at_0_K_eV": {"Li": -2.47, "Zn": -1.96}, "in_equilibrium_with": ["the phases into which the crystal would decompose, in its place", "elemental S", "solid Y₂S₃ (structure by analogy)", "solid ZnS from the Materials Project", "solid LiYS₂ from the Materials Project"]}, "unpaired_electrons": {"0": 1, "-1": 0}, "capture_of_a_carrier": {"charge_before": 0, "captures": "electron", "zero_phonon_line_eV": 2.95, "relaxation_energy_eV": 0.59, "mean_phonon_energy_meV": 29, "huang_rhys_factor": 20.7, "classical_barrier_to_nonradiative_capture_eV": 2.34, "emission_peak_if_radiative_eV": 2.35, "emission_width_at_300_K_eV": 0.43}}, "structure": {"cell": {"a": 13.518, "b": 7.892, "c": 6.306}, "sites": [["Y", "4a", 0, 0, 0], ["Y", "4c", 0.2336, 0.25, 0.4947], ["Zn", "4c", 0.4081, 0.25, 0.912], ["S", "4c", 0.0687, 0.25, 0.7414], ["S", "4c", 0.4096, 0.25, 0.2738], ["S", "8d", 0.1679, 0.5158, 0.2463]], "relaxed_in": "r²SCAN", "starting_structure": "a calculated one from the Materials Project"}, "ground_state": {"method": "r²SCAN", "program": "our DFT code", "energy_above_hull_meV_per_atom": 17, "magnetic_order": "none"}, "notes_on_the_results": {"notes": ["Aligned by the mean electrostatic potential, HSE06's valence-band top lies 0.39 eV below r²SCAN's, and its conduction-band bottom 0.21 eV above r²SCAN's, whose gap is 2.78 eV with the supercell's settings. Unless it is said below, a deep level stays put while those edges move, so its depth changes by that edge's shift.", "At the level (0/−1) the hole is localised on a single S (one with 1 Li and 3 Y neighbours). Its energy is taken from the orbital that it empties, in the distorted cell with that orbital filled, since r²SCAN would spread it out, and moves with the valence-band top from r²SCAN to HSE06. It isn't known whether the defect can turn positive, since no starting structure put a second hole into the first one's distortion.", "At a charge of −1, it has 4 S at 2.35 to 2.46 Å, where Zn had 4 S at 2.28 to 2.38 Å. At a charge of 0 the defect has the localised hole. 62% of its orbital is on one S, with 6% on another S nearby. The first S's bond to Li, of 2.44 Å, lengthens by 0.25 Å, and its 3 bonds to Y, of 2.69 to 2.73 Å, lengthen by 0.14 Å.", "At a charge of +1 it or the atoms near it can rearrange, but the best such structure that was found misses being stable by 0.11 eV where it comes nearest: it has 3 S at 2.35 to 2.43 Å, where Zn had 4 S at 2.28 to 2.38 Å (of which 1 S is now 3.22 Å away), and lies 1.4 Å off the site, and 2 S atoms have moved 0.8 to 1.0 Å off their sites, and two S have formed a bond of 2.13 Å.", "These energies put the crystal 17 meV per atom above its competing phases of other formulas, which is within the functional's error, so it is taken as level with them, which narrows the chemical potentials' range or fixes them.", "At a charge of 0 the defect can capture an electron from the conduction-band bottom, which frees 2.95 eV. The atoms then move, by 3.0 amu^½ Å in mass-weighted distance, and give 0.59 eV to phonons, so the emission peaks at 2.35 eV. Of that relaxation, 0.17 eV is the correction for the cell's size, mostly for the ions' polarisation beyond it. The motion and its forces are only those within the cell. By the forces that set off that motion, the phonons' mean energy is 29 meV, and so the Huang–Rhys factor is 21. That makes the band 0.31 eV wide at half its height in the cold, and 0.43 eV at 300 K. The two states' parabolas cross 2.3 eV up, which is the classical barrier to capture without light. Any error in HSE06's gap passes into these energies. Stiff modes rule the phonons' mean energy, so the Huang–Rhys factor is a lower bound. In our tests in GaN, this method's emission peaks were 0.15 to 0.9 eV too low.", "With the Fermi level less than 1.72 eV below the conduction-band bottom its energy is below zero, so it would form until it had pushed the Fermi level back.", "Only the nearest neighbours are listed, so longer bonds may be left out. HSE06 often makes so wide a gap too narrow, by a few tenths of an eV or, in the widest, by over 2 eV, so levels may lie further from one edge or both than is given, and one just inside the true gap may be missed. The edges' error also passes into the formation energies of charged states, and of those with a shallow or localised carrier.", "The remaining notes are on the crystal's structure and ground state.", "Learned potentials relaxed some other structures of this formula and put them higher, and DFT didn't calculate them, so one may still be lower."]}, "run_times": {"this_property": ["Our DFT code, r²SCAN single point (28 atoms, 18 k-points): 12 s on 4 vCPUs (AMD EPYC 9R45).", "Our DFT code, HSE06 single point (28 atoms, 18 k-points): 1.9 min on 32 vCPUs (AMD EPYC).", "Our DFT code, r²SCAN single point with band energies (28 atoms, 32 k-points, bands at 4 k-points): 35 s on 4 vCPUs (Intel Xeon 6975P-C).", "Our DFT code, r²SCAN DFPT Γ-point phonons, permittivity and Born charges with their ground state (28 atoms, 24 k-points, further k-points of its own for the field's response): 6.5 min on 16 vCPUs (AMD EPYC).", "pydefect, finite-size charge corrections, 16 runs: 2 to 3 s each on 4 vCPUs, summing to 36 s.", "Its runs, timed or not, include those on the perfect crystal, and any on an element, but not those behind its hull of competing phases."]}}